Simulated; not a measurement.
{"formula": "Ag3PtBr6F2", "space_group": "C2/m", "property": "band gap", "method": {"name": "HSE06, without phonons or spin–orbit coupling", "program": "dft", "known_error": "We have no test on such magnets, and in our tests on 44 magnetic insulators of 3d metals HSE06 missed the measured gap by 0.7 eV on average."}, "notes": ["Whether the gap is direct is judged in the zone of the magnetic cell, which is twice as large as the crystal's primitive cell and folds its bands.", "HSE06 with spin–orbit coupling isn't set up here for magnets.", "Spin–orbit coupling, which is left out, may change this gap.", "The remaining notes are on the crystal's structure and ground state.", "Without a U, r²SCAN+rVV10 can turn an insulating oxide or halide with moments into a metal.", "r²SCAN+rVV10 can give a metal moments that are too large, or that the real one lacks, and can choose the wrong order."], "caution": "The crystal's structure or ground state is in some doubt; see the notes after the results.", "values": {"band_gap_eV": 0.05, "gap_type": "direct", "least_direct_gap_eV": 0.05, "band_gap_with_spin_orbit_eV": null, "sizes_of_the_largest_moments_within_atomic_spheres_μB": {"Ag": 0.32}}, "structure": {"cell": {"a": 13.618, "b": 7.139, "c": 6.119, "beta": 110.81}, "sites": [["Ag", "2a", 0, 0, 0], ["Ag", "4f", 0.25, 0.25, 0.5], ["Pt", "2d", 0, 0.5, 0.5], ["Br", "4i", 0.3924, 0, 0.7501], ["Br", "8j", 0.1121, 0.2523, 0.7549], ["F", "4i", 0.1477, 0, 0.2659]], "relaxed_in": "r²SCAN+rVV10", "starting_structure": "a calculated one from the Alexandria database"}, "ground_state": {"method": "r²SCAN+rVV10", "program": "dft", "energy_above_hull_meV_per_atom": 53, "band_gap_eV": 0.0, "band_gap_with_spin_orbit_eV": 0.0, "magnetic_order": "antiferromagnetic", "kind_of_order_is_decided_in_this_method": false}, "notes_on_the_results": {"notes": ["The remaining notes are on the crystal's structure and ground state.", "The magnetic order is undecided, since the lowest states are too close to rank with confidence.", "The ground state's Fermi level lies about 0.3 eV below a gap of about 0.4 eV, with 2 holes between them for every 24 atoms."]}, "run_times": {"this_property": ["HSE06 single point with band energies, 3 runs (24 atoms, 36 k-points, spin-polarised): from 1.9 min (bands at 5 k-points) to 2.9 min (bands at 8 k-points) on 32 vCPUs (Intel Xeon), summing to 6.6 min.", "PBEsol+U single point (24 atoms, 4 k-points, spin-polarised): 25 s on 4 vCPUs (Intel Xeon).", "HSE06 single point (24 atoms, 36 k-points, spin-polarised): 1.8 min on 32 vCPUs (Intel Xeon).", "Together these used 4.5 vCPU-hours."]}}